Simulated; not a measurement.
{"material": "amorphous SiO₂/largely crystalline HfO₂ with an oxide layer of 75% Gd and 25% Th", "family": "dipole layers between amorphous silica and largely crystalline hafnia", "design": {"dopant": "Gd", "codopant": "Th", "share": 25}, "added_cations_1e14_per_cm2": {"Gd": 5.44, "Th": 1.81}, "method": "Learned potentials made this structure. NEP89 quenched the two films, and PET-MAD relaxed them, and then, with every mass set to 25 u, melted the middle of the stack at 5000 K, held it at 3200 K for 4.5 ps, cooled it to 1400 K in 9 ps and then to 100 K, and relaxed it. r²SCAN in VASP at 420 eV (PAW, Γ point, dipole correction) then relaxed it for up to 12 steps, towards 0.12 eV/Å. Atoms tagged 0 stayed where the potentials put them, and those tagged 2 moved as one body. A threshold shift is the vacuum step of a blank, which is the same stack with a layer of HfO₂, less this stack's. The learned potential is poor for open 4f shells, so it melted Y in place of Gd, and only the DFT relaxation tells the two apart. There Gd is trivalent, with its 4f electrons held in the core, so their levels are left out of the gap. Our DFT code has no PAW file of Eu, Gd or Yb with 4f in the core, so VASP calculated these cells. The undoped ones are our DFT code's.", "check_against_measurements": "This method missed its check: for six elements, differences between mean shifts were 0.32 V off, where 0.25 was allowed and predicting no change gives 0.44. That supports a large change's direction, and not its size. The other quantities are unchecked. Measured with Gd alone, in other stacks: about −0.35 V from a cap of unknown dose, though +0.11 V without the gate's silicon overlayer (Caraveo-Frescas et al., Applied Physics Letters, 2012). No measured shift was compared for Th.", "limits": "There is no silicon channel, gate metal or fixed charge, and the layer was put at the interface by hand. The potentials have no explicit long-range electrostatics. PET-MAD's energies favour large dipoles more than r²SCAN's do, so it probably exaggerates differences between layers. The slab's free faces can set its gap. The melt's height is fixed by an assumed volume for each oxide, which the added thickness mostly repeats.", "note": "This is one small glass. Its step scatters from glass to glass by 0.6 to 1.2 V, depending on the layer, so only the mean of many is a prediction. A state's shares are of its weight inside VASP's PAW spheres, and another division would give other shares.", "zero_of_the_shifts": "The blank only adds HfO₂ to HfO₂, which should shift nothing, yet its vacuum step lies 0.26 ± 0.05 V from that of the stack with no layer, for an unknown cause. So the zero of these shifts is unsure by about that much, and those from the blank were mostly more negative than the measured ones.", "threshold_shift_of_all_cells_V": {"mean": -0.355, "standard_error": 0.073, "cells": 128, "mean_from_the_stack_with_no_layer": -0.09}, "r2SCAN": {"vacuum_step_hafnia_less_silica_eV": -1.606, "slab_gap_eV": 3.648, "highest_filled_state_shares": {"O": 0.83, "Si": 0.0, "Hf": 0.0, "Gd": 0.16, "Th": 0.01}, "lowest_empty_state_shares": {"O": 0.14, "Si": 0.0, "Hf": 0.86, "Gd": 0.0, "Th": 0.0}, "threshold_shift_V": -0.223, "largest_force_left_eV_per_angstrom": 0.081, "dopants": {"Gd": {"effective_coordination_number": 4.74, "oxygen_bond_angstrom": 2.264, "share_of_its_oxygens_on_Si": 0.48, "share_of_its_oxygens_on_Hf": 0.44}, "Th": {"effective_coordination_number": 4.73, "oxygen_bond_angstrom": 2.269, "share_of_its_oxygens_on_Si": 0.56, "share_of_its_oxygens_on_Hf": 0.11}}, "Si_O_Si_bridges": 40, "oxygens_on_one_Si": 16, "O_O_bonds": 0}, "structure_from_the_learned_potentials": {"cell_angstrom": [10.5, 10.5, 29.0], "elements": "O O Si O O Si O O O O Si Si O Si O O Si Si Si O Si O O O Si Si O O O O Si Si O O O O Si O O O O O Si O Si Si O Si O O O O Si O O O O O O O O Si O Si Si Si O O Si O O O O O Hf O O O O O O Hf Hf Hf Hf O Hf Hf O O O O O O O Hf O Hf O O O O O O Hf O Hf Hf O O Hf O Hf O O O O O Hf Hf Hf O O Hf O O O Hf O O O Hf Hf O O Hf O O O O Hf Hf O O O Gd Gd O O O O Th Th O Gd O Gd O O O O Gd Gd O O", "tags": "100111001101111001110010100101000110100000010100001100010110011111110101211221212111122111112222212112211222112221221111111122221112212212112222111111111111111111111", "positions_angstrom": [[7.929, 5.255, 13.026], [4.109, 6.675, 7.167], [1.584, 4.051, 7.69], [9.145, 6.063, 10.978], [6.426, 2.208, 16.909], [2.266, 5.522, 10.328], [2.352, 7.379, 5.413], [8.678, 5.124, 7.307], [2.499, 1.534, 9.742], [8.654, 3.358, 9.361], [1.629, 8.667, 6.134], [7.693, 6.059, 11.608], [9.608, 1.067, 10.332], [1.672, 8.558, 9.371], [7.147, 2.012, 11.109], [1.655, 8.47, 7.76], [7.398, 9.168, 8.223], [7.26, 2.409, 15.545], [4.997, 9.554, 14.913], [5.063, 5.896, 14.007], [3.836, 0.393, 5.992], [2.869, 3.189, 7.222], [1.234, 1.176, 12.994], [0.127, 3.354, 7.526], [4.531, 6.625, 15.313], [7.943, 5.652, 5.943], [7.91, 9.407, 5.123], [0.287, 9.25, 9.921], [6.96, 10.434, 7.303], [1.801, 7.058, 10.03], [5.672, 6.67, 7.586], [6.789, 10.482, 5.682], [5.194, 10.15, 5.442], [2.999, 9.477, 9.613], [6.146, 2.063, 14.32], [5.534, 3.272, 6.348], [9.416, 9.92, 10.495], [0.074, 8.82, 5.646], [6.182, 8.06, 8.282], [6.534, 6.389, 6.255], [7.602, 4.289, 5.071], [2.514, 9.981, 5.74], [3.943, 3.288, 5.992], [4.994, 0.655, 10.048], [9.007, 8.393, 5.849], [5.525, 1.956, 10.821], [3.984, 0.674, 7.597], [2.973, 6.073, 6.161], [8.116, 2.613, 6.973], [3.692, 1.853, 5.238], [9.605, 3.131, 11.771], [1.717, 4.425, 9.253], [9.042, 3.619, 7.821], [3.614, 4.779, 5.338], [7.008, 1.477, 5.038], [5.142, 3.244, 9.912], [8.846, 6.849, 5.296], [3.901, 5.543, 10.303], [9.152, 9.61, 12.055], [8.65, 8.45, 7.447], [5.913, 5.393, 8.554], [3.558, 0.477, 9.2], [6.259, 0.387, 19.167], [8.689, 2.405, 10.673], [4.559, 1.789, 13.92], [5.299, 4.845, 9.934], [6.397, 5.124, 11.112], [0.561, 3.749, 14.372], [7.038, 2.917, 5.807], [8.043, 9.579, 9.648], [1.665, 5.462, 6.912], [1.706, 4.776, 11.657], [0.477, 6.067, 23.956], [9.542, 4.239, 18.306], [2.824, 4.326, 19.745], [8.118, 7.808, 21.947], [5.397, 0.813, 22.142], [4.07, 6.093, 20.233], [8.162, 2.556, 23.902], [3.686, 9.547, 20.172], [0.472, 2.567, 23.961], [4.984, 9.553, 18.346], [2.691, 7.653, 19.79], [0.211, 5.996, 18.469], [5.465, 6.148, 18.554], [0.47, 9.57, 23.962], [6.87, 4.308, 23.529], [8.02, 7.646, 19.835], [8.924, 9.542, 20.125], [5.716, 6.587, 16.444], [9.028, 7.428, 18.065], [6.388, 8.135, 18.799], [8.118, 4.306, 21.944], [8.162, 9.553, 23.908], [5.397, 4.313, 22.139], [1.62, 7.818, 23.533], [0.147, 0.815, 22.145], [2.692, 0.95, 19.867], [2.868, 7.824, 21.946], [4.072, 2.562, 20.306], [1.58, 2.694, 19.923], [8.118, 0.805, 21.949], [5.397, 7.816, 22.141], [9.326, 2.584, 20.32], [5.342, 2.382, 18.522], [0.145, 7.818, 22.146], [4.282, 2.564, 22.428], [6.868, 7.808, 23.532], [1.189, 7.925, 18.412], [6.356, 9.392, 14.094], [1.618, 0.818, 23.536], [8.167, 6.052, 23.902], [9.533, 2.562, 22.431], [4.04, 8.2, 14.918], [5.721, 2.561, 23.956], [2.913, 9.569, 23.907], [3.708, 2.94, 14.615], [1.05, 0.378, 18.995], [8.043, 4.4, 19.745], [7.945, 8.606, 13.295], [0.176, 2.481, 18.457], [6.843, 2.766, 19.789], [1.56, 5.969, 20.051], [8.044, 0.987, 19.835], [2.868, 4.316, 21.943], [2.918, 6.068, 23.897], [2.915, 2.571, 23.905], [9.535, 6.062, 22.43], [0.369, 9.688, 15.878], [0.966, 7.043, 13.545], [3.933, 7.726, 18.225], [9.531, 9.565, 22.434], [6.866, 0.808, 23.534], [6.766, 6.027, 20.205], [5.724, 6.062, 23.953], [4.285, 6.065, 22.425], [9.377, 6.061, 20.248], [0.147, 4.313, 22.145], [4.414, 4.263, 18.351], [7.1, 7.521, 11.922], [1.622, 4.315, 23.531], [4.28, 9.565, 22.432], [5.72, 9.561, 23.96], [2.868, 0.822, 21.95], [7.45, 4.025, 15.279], [1.254, 2.298, 11.317], [2.11, 3.983, 15.852], [8.551, 1.545, 15.243], [3.886, 0.933, 18.241], [7.097, 5.045, 18.011], [4.762, 2.193, 12.285], [1.387, 7.755, 15.445], [10.317, 5.239, 12.917], [0.153, 6.093, 16.383], [8.117, 5.964, 16.235], [1.636, 4.453, 18.051], [10.172, 9.574, 17.964], [5.297, 9.85, 16.452], [3.083, 6.039, 15.797], [1.0, 2.208, 16.68], [9.14, 1.075, 18.179], [0.16, 1.364, 14.804], [6.111, 4.23, 13.438], [8.693, 7.419, 14.629], [4.138, 0.26, 14.209]]}, "structure_after_r2SCAN": {"cell_angstrom": [10.5, 10.5, 29.0], "elements": "O O Si O O Si O O O O Si Si O Si O O Si Si Si O Si O O O Si Si O O O O Si Si O O O O Si O O O O O Si O Si Si O Si O O O O Si O O O O O O O O Si O Si Si Si O O Si O O O O O Hf O O O O O O Hf Hf Hf Hf O Hf Hf O O O O O O O Hf O Hf O O O O O O Hf O Hf Hf O O Hf O Hf O O O O O Hf Hf Hf O O Hf O O O Hf O O O Hf Hf O O Hf O O O O Hf Hf O O O Gd Gd O O O O Th Th O Gd O Gd O O O O Gd Gd O O", "tags": "100111001101111001110010100101000110100000010100001100010110011111110101211221212111122111112222212112211222112221221111111122221112212212112222111111111111111111111", "positions_angstrom": [[7.966, 5.57, 12.994], [4.109, 6.675, 7.167], [1.584, 4.051, 7.69], [9.108, 6.212, 10.844], [6.538, 2.607, 16.913], [2.296, 5.578, 10.3], [2.352, 7.379, 5.413], [8.678, 5.124, 7.307], [2.52, 1.576, 9.712], [8.654, 3.394, 9.363], [1.629, 8.667, 6.134], [7.681, 6.274, 11.53], [9.631, 1.13, 10.322], [1.68, 8.604, 9.365], [7.174, 2.023, 11.113], [1.655, 8.47, 7.76], [7.398, 9.168, 8.223], [7.321, 2.758, 15.515], [5.081, 9.979, 14.959], [5.152, 6.409, 14.049], [3.836, 0.393, 5.992], [2.869, 3.189, 7.222], [1.375, 1.405, 13.04], [0.127, 3.354, 7.526], [4.623, 7.077, 15.395], [7.943, 5.652, 5.943], [7.91, 9.407, 5.123], [0.302, 9.3, 9.918], [6.96, 10.434, 7.303], [1.811, 7.105, 10.027], [5.672, 6.67, 7.586], [6.789, 10.482, 5.682], [5.194, 10.15, 5.442], [3.009, 9.513, 9.615], [6.164, 2.426, 14.336], [5.534, 3.272, 6.348], [9.431, 9.985, 10.472], [0.074, 8.82, 5.646], [6.182, 8.06, 8.282], [6.534, 6.389, 6.255], [7.602, 4.289, 5.071], [2.514, 9.981, 5.74], [3.943, 3.288, 5.992], [5.005, 0.707, 10.06], [9.007, 8.393, 5.849], [5.55, 2.003, 10.846], [3.984, 0.674, 7.597], [2.973, 6.073, 6.161], [8.116, 2.613, 6.973], [3.692, 1.853, 5.238], [9.601, 3.223, 11.777], [1.742, 4.457, 9.248], [9.042, 3.619, 7.821], [3.614, 4.779, 5.338], [7.008, 1.477, 5.038], [5.195, 3.299, 9.939], [8.846, 6.849, 5.296], [3.92, 5.595, 10.287], [9.166, 9.712, 12.042], [8.65, 8.45, 7.447], [5.913, 5.393, 8.554], [3.582, 0.508, 9.202], [6.475, 0.852, 19.171], [8.7, 2.457, 10.684], [4.581, 2.151, 13.93], [5.324, 4.894, 9.95], [6.393, 5.275, 11.125], [0.527, 4.065, 14.371], [7.038, 2.917, 5.807], [8.065, 9.62, 9.629], [1.665, 5.462, 6.912], [1.752, 4.849, 11.643], [0.686, 6.54, 23.93], [9.71, 4.72, 18.28], [3.016, 4.785, 19.731], [8.326, 8.282, 21.922], [5.606, 1.286, 22.117], [4.277, 6.567, 20.23], [8.371, 3.03, 23.876], [3.907, 10.015, 20.169], [0.681, 3.04, 23.936], [5.218, 10.017, 18.351], [2.904, 8.123, 19.777], [0.417, 6.467, 18.477], [5.657, 6.612, 18.575], [0.679, 10.043, 23.937], [7.078, 4.781, 23.503], [8.227, 8.109, 19.825], [9.116, 10.007, 20.122], [5.818, 6.995, 16.5], [9.228, 7.844, 18.08], [6.592, 8.595, 18.82], [8.326, 4.779, 21.918], [8.37, 10.027, 23.882], [5.605, 4.786, 22.113], [1.828, 8.292, 23.508], [0.356, 1.288, 22.12], [2.909, 1.406, 19.848], [3.076, 8.297, 21.921], [4.28, 3.017, 20.304], [1.807, 3.145, 19.918], [8.326, 1.278, 21.924], [5.605, 8.289, 22.115], [9.547, 3.058, 20.308], [5.54, 2.857, 18.55], [0.354, 8.291, 22.121], [4.49, 3.037, 22.403], [7.077, 8.282, 23.506], [1.381, 8.374, 18.443], [6.296, 9.801, 13.93], [1.826, 1.291, 23.511], [8.375, 6.526, 23.877], [9.742, 3.036, 22.405], [4.106, 8.644, 15.023], [5.929, 3.034, 23.93], [3.122, 10.042, 23.881], [3.793, 3.437, 14.474], [1.263, 0.848, 19.0], [8.243, 4.865, 19.734], [7.838, 8.839, 13.229], [0.374, 2.96, 18.483], [7.068, 3.223, 19.783], [1.787, 6.426, 20.025], [8.248, 1.458, 19.821], [3.077, 4.789, 21.917], [3.127, 6.541, 23.872], [3.124, 3.044, 23.879], [9.744, 6.535, 22.404], [0.503, 10.054, 15.846], [0.962, 7.187, 13.476], [4.141, 8.208, 18.24], [9.74, 10.038, 22.408], [7.075, 1.281, 23.508], [6.992, 6.491, 20.192], [5.933, 6.535, 23.927], [4.494, 6.538, 22.399], [9.597, 6.522, 20.246], [0.356, 4.786, 22.119], [4.596, 4.725, 18.378], [7.07, 7.732, 11.825], [1.831, 4.789, 23.506], [4.489, 10.038, 22.406], [5.928, 10.034, 23.934], [3.076, 1.295, 21.924], [7.526, 4.372, 15.254], [1.31, 2.422, 11.283], [2.134, 4.431, 15.796], [8.587, 1.866, 15.198], [4.11, 1.39, 18.234], [7.236, 5.44, 18.03], [4.768, 2.282, 12.276], [1.464, 8.128, 15.264], [10.308, 5.41, 12.772], [0.327, 6.506, 16.38], [8.35, 6.265, 16.25], [1.78, 4.867, 18.07], [10.364, 10.023, 17.951], [5.587, 10.218, 16.457], [3.175, 6.476, 15.839], [1.126, 2.622, 16.69], [9.339, 1.564, 18.183], [0.231, 1.708, 14.823], [6.062, 4.633, 13.498], [8.623, 7.797, 14.633], [4.12, 0.695, 14.439]]}, "run_times": ["melt and quench of 2 cells with the learned potential PET-MAD, 64 runs (165 atoms): 2,091 to 6,829 s each on 4 vCPUs (AMD EPYC, Intel Xeon).", "r²SCAN relaxation in VASP, 128 runs (165 atoms): 1,042 to 4,880 s each on 16 vCPUs (AMD EPYC, Intel Xeon).", "HSE06 single point in VASP, 4 runs (165 atoms): 1,781 to 2,546 s each on 16 vCPUs (AMD EPYC)."]}